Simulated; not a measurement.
{"formula": "K3Tl3NiF8", "space_group": "R-3m", "property": "refractive index and optical absorption", "method": {"name": "r²SCAN+U by independent particles, moved to HSE06's gap, without excitons, local fields, phonons or spin–orbit coupling", "program": "dft", "known_error": "We have no test on magnets, and in our tests on 54 other crystals with direct gaps over 1.2 eV, it missed the refractive index measured below the gap by 3% on average."}, "notes": ["In a magnet one shift for all transitions is crude, and those within an ion's own shell, which colour many such crystals, are missing. If p, d or f levels of Tl form a band edge, spin–orbit coupling mixes them, which can brighten a weak or forbidden transition, though not one that parity forbids, and can shrink the spread between polarisations.", "Spin–orbit coupling, which is left out, narrows the band gap by an estimated 0.15 eV, and may move the onsets by as much.", "The onsets share the error of HSE06's gap. In our tests on 44 magnetic insulators of 3d metals, HSE06 missed the measured gap, mostly an edge of absorption, by 0.7 eV on average, and was usually too wide.", "Coordinates of k are in the reciprocal axes of the conventional cell.", "The remaining notes are on the crystal's structure and ground state.", "In our tests on five chlorides and bromides, the gap in r²SCAN with a U was up to 1.5 eV too narrow. We have tested no fluoride, whose gap may be several eV too narrow.", "With spin–orbit coupling a gap in r²SCAN+U is usually too narrow, so it needn't be nearer the real one than the gap without.", "r²SCAN+U can choose the wrong magnetic order, or give one to a crystal that really has none."], "caution": "The crystal's structure or ground state is in some doubt; see the notes after the results.", "values": {"refractive_index_at_long_wavelengths": 1.67, "electronic_permittivity": 2.81, "refractive_index_at_589_nm": 1.71, "refractive_index_at_589_nm_by_polarisation": {"across c": 1.73, "along c": 1.68}, "birefringence_at_long_wavelengths": 0.031, "birefringence_at_589_nm": 0.045, "abbe_number": 24, "onset_of_direct_absorption_at_1_per_μm_eV": 4.48, "onset_above_band_gap_eV": 0.1, "onset_of_direct_absorption_at_10_per_μm_eV": 4.61, "direct_absorption_at_589_nm_per_μm": 0, "efficiency_of_an_ideal_solar_cell_0.5_μm_thick_by_direct_absorption_percent": 0.0}, "structure": {"cell": {"a": 7.41, "c": 18.863}, "sites": [["K", "9d", 0.5, 0, 0.5], ["Tl", "9e", 0.5, 0, 0], ["Ni", "3b", 0, 0, 0.5], ["F", "6c", 0, 0, 0.2436], ["F", "18h", 0.1313, 0.8687, 0.5621]], "relaxed_in": "r²SCAN+U (U = 2.4 eV on Ni)", "starting_structure": "a calculated one from the Alexandria database"}, "ground_state": {"method": "r²SCAN+U", "program": "dft", "energy_above_hull_meV_per_atom": 65, "magnetic_order": "ferromagnetic", "kind_of_order_is_decided_in_this_method": false}, "notes_on_the_results": {"notes": ["Every transition is moved up by 0.73 eV, which makes the least direct gap 4.48 eV, as in HSE06. The band gap in HSE06 is 4.38 eV, and without phonons nothing is absorbed between the two.", "The transition across r²SCAN+U's least direct gap, at the zone-boundary point k = (0.5, 0, 0.5), is weak: its Kane energy 2|p|²/m is 0.74 eV, as a mean over polarisations (1.1 across c and 0.00 along c). The first transition at that point whose mean Kane energy is 1 eV or more lies 1.78 eV higher.", "Some polarisation reaches 1 per μm at 4.48 eV, and at 4.86 eV all of them do, a spread of 0.38 eV. By axis, it is first reached at 4.48 eV across c and 4.86 eV along c.", "Up to 11 eV, the mean ε₂, smoothed by 0.1 eV, has peaks of 2.1 at 4.9 eV and 3.6 at 8.1 eV.", "The remaining notes are on the crystal's structure and ground state.", "The magnetic order is undecided, since the lowest states are too close to rank with confidence. The spins lie 7.4 Å or more apart and hardly couple, so they would be paramagnetic at all but the lowest temperatures.", "The gap depends on the order: in r²SCAN+U and on the same k-points, another state, with opposed spins and no net moment, has a gap that is 0.13 eV wider."]}, "run_times": {"this_property": ["HSE06 single point with band energies (15 atoms, 16 k-points, bands at 2 k-points, spin-polarised): 39 s on 16 vCPUs (Intel Xeon).", "r²SCAN+U single point with independent-particle optics (15 atoms, 128 k-points, 134 bands, k·p interpolation between the k-points, spin-polarised): 2.6 min on 4 vCPUs (Intel Xeon).", "r²SCAN+U single point with independent-particle optics (15 atoms, 128 k-points, 1 k-point for the optics, 36 empty bands, spin-polarised): 88 s on 4 vCPUs (Intel Xeon).", "Together these used 27 vCPU-minutes."]}}